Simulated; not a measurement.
{"formula": "YAlO3", "space_group": "Pnma", "property": "permittivity and refractive index", "units": {}, "notes": ["The starting structure is a calculated one from the Materials Project, with 20 atoms in the primitive cell.", "A method without structure_from relaxed the crystal itself. Its time sums all of its runs on this crystal, with any search of magnetic orders. A method with structure_from starts from that ground state, whose runs its time leaves out, and so does one with relaxed_again_from, which then relaxes the crystal by its own method. Runs on elements and free atoms, which many crystals share, are mostly left out too. Machines differ, so like runs' times can differ severalfold. K-points are counted before symmetry."], "notes_on_several_methods": [{"methods": ["B3LYP", "HSE06", "HSE06+D3", "HSEsol", "PBE0", "r²SCAN0", "r²SCANh"], "note": "The force constants come from a coarser k-mesh than usual, and are corrected by the change that r²SCAN shows between the two."}], "calculated": {"the local density approximation": [{"method": "LDA", "program": "our DFT code", "structure_from": "LDA", "calculation": "the dielectric response", "qualified_as": {"refractive index": "of the electrons alone, at long wavelengths", "birefringence": "of the electrons alone, at long wavelengths; in size"}, "values": {"static permittivity": 16.2, "electronic permittivity": 4.13, "refractive index": 2.03, "birefringence": 0.0369}, "details": {"static permittivity": "a mean over directions, with 15.6 along a, 15.9 along b and 17.2 along c of the calculated Pnma cell", "electronic permittivity": "a mean over directions, with 4.14 along a, 4.05 along b and 4.2 along c of the calculated Pnma cell", "refractive index": "a mean over directions, with 2.04 along a, 2.01 along b and 2.05 along c of the calculated Pnma cell"}, "vCPU_hours": 0.076, "longest_run": "Our DFT code, LDA DFPT Γ-point phonons, permittivity and Born charges with their ground state (20 atoms, 54 k-points, 54-point k-mesh for the density and further k-points of its own for the field's response): 17 s on 16 vCPUs (Intel Xeon)"}], "GGAs": [{"method": "BLYP", "program": "our DFT code", "structure_from": "BLYP", "calculation": "the dielectric response", "qualified_as": {"refractive index": "of the electrons alone, at long wavelengths", "birefringence": "of the electrons alone, at long wavelengths; in size"}, "values": {"static permittivity": 19.4, "electronic permittivity": 4.02, "refractive index": 2.0, "birefringence": 0.0344}, "details": {"static permittivity": "a mean over directions, with 18.4 along a, 19.5 along b and 20.5 along c of the calculated Pnma cell", "electronic permittivity": "a mean over directions, with 4.02 along a, 3.94 along b and 4.08 along c of the calculated Pnma cell", "refractive index": "a mean over directions, with 2.01 along a, 1.99 along b and 2.02 along c of the calculated Pnma cell"}, "vCPU_hours": 0.089, "longest_run": "Our DFT code, BLYP DFPT Γ-point phonons, permittivity and Born charges with their ground state (20 atoms, 54 k-points, 54-point k-mesh for the density and further k-points of its own for the field's response): 20 s on 16 vCPUs (Intel Xeon)"}, {"method": "PBE", "program": "our DFT code", "structure_from": "PBE", "calculation": "the dielectric response", "qualified_as": {"refractive index": "of the electrons alone, at long wavelengths", "birefringence": "of the electrons alone, at long wavelengths; in size"}, "values": {"static permittivity": 18.4, "electronic permittivity": 4.12, "refractive index": 2.03, "birefringence": 0.036}, "details": {"static permittivity": "a mean over directions, with 17.5 along a, 18.2 along b and 19.4 along c of the calculated Pnma cell", "electronic permittivity": "a mean over directions, with 4.13 along a, 4.04 along b and 4.19 along c of the calculated Pnma cell", "refractive index": "a mean over directions, with 2.03 along a, 2.01 along b and 2.05 along c of the calculated Pnma cell"}, "vCPU_hours": 0.77, "longest_run": "Our DFT code, PBE DFPT Γ-point phonons, permittivity and Born charges with their ground state (20 atoms, 54 k-points, 96-point k-mesh for the field's response in a reduced basis): 2.9 min on 16 vCPUs (Intel Xeon)"}, {"method": "PBEsol", "program": "our DFT code", "structure_from": "PBEsol", "calculation": "the dielectric response", "qualified_as": {"refractive index": "of the electrons alone, at long wavelengths", "birefringence": "of the electrons alone, at long wavelengths; in size"}, "values": {"static permittivity": 17.1, "electronic permittivity": 4.16, "refractive index": 2.04, "birefringence": 0.0367}, "details": {"static permittivity": "a mean over directions, with 16.4 along a, 16.9 along b and 18.1 along c of the calculated Pnma cell", "electronic permittivity": "a mean over directions, with 4.17 along a, 4.08 along b and 4.23 along c of the calculated Pnma cell", "refractive index": "a mean over directions, with 2.04 along a, 2.02 along b and 2.06 along c of the calculated Pnma cell"}, "vCPU_hours": 0.084, "longest_run": "Our DFT code, PBEsol DFPT Γ-point phonons, permittivity and Born charges with their ground state (20 atoms, 54 k-points, 54-point k-mesh for the density and further k-points of its own for the field's response): 19 s on 16 vCPUs (Intel Xeon)"}, {"method": "revPBE", "program": "our DFT code", "structure_from": "revPBE", "calculation": "the dielectric response", "qualified_as": {"refractive index": "of the electrons alone, at long wavelengths", "birefringence": "of the electrons alone, at long wavelengths; in size"}, "values": {"static permittivity": 19.2, "electronic permittivity": 4.11, "refractive index": 2.03, "birefringence": 0.0354}, "details": {"static permittivity": "a mean over directions, with 18.2 along a, 19.3 along b and 20.3 along c of the calculated Pnma cell", "electronic permittivity": "a mean over directions, with 4.12 along a, 4.03 along b and 4.18 along c of the calculated Pnma cell", "refractive index": "a mean over directions, with 2.03 along a, 2.01 along b and 2.04 along c of the calculated Pnma cell"}, "vCPU_hours": 0.13, "longest_run": "Our DFT code, revPBE DFPT Γ-point phonons, permittivity and Born charges with their ground state (20 atoms, 54 k-points, 54-point k-mesh for the density and further k-points of its own for the field's response): 29 s on 16 vCPUs (AMD EPYC)"}, {"method": "RPBE", "program": "our DFT code", "structure_from": "RPBE", "calculation": "the dielectric response", "qualified_as": {"refractive index": "of the electrons alone, at long wavelengths", "birefringence": "of the electrons alone, at long wavelengths; in size"}, "values": {"static permittivity": 19.6, "electronic permittivity": 4.11, "refractive index": 2.03, "birefringence": 0.0352}, "details": {"static permittivity": "a mean over directions, with 18.5 along a, 19.7 along b and 20.7 along c of the calculated Pnma cell", "electronic permittivity": "a mean over directions, with 4.11 along a, 4.03 along b and 4.17 along c of the calculated Pnma cell", "refractive index": "a mean over directions, with 2.03 along a, 2.01 along b and 2.04 along c of the calculated Pnma cell"}, "vCPU_hours": 0.062, "longest_run": "Our DFT code, RPBE DFPT Γ-point phonons, permittivity and Born charges with their ground state (20 atoms, 54 k-points, 54-point k-mesh for the density and further k-points of its own for the field's response): 14 s on 16 vCPUs (AMD EPYC)"}], "GGAs with dispersion forces": [{"method": "PBE+D3", "program": "our DFT code", "structure_from": "PBE+D3", "calculation": "the dielectric response", "qualified_as": {"refractive index": "of the electrons alone, at long wavelengths", "birefringence": "of the electrons alone, at long wavelengths; in size"}, "values": {"static permittivity": 17.3, "electronic permittivity": 4.12, "refractive index": 2.03, "birefringence": 0.0359}, "details": {"static permittivity": "a mean over directions, with 16.6 along a, 17.1 along b and 18.2 along c of the calculated Pnma cell", "electronic permittivity": "a mean over directions, with 4.12 along a, 4.04 along b and 4.19 along c of the calculated Pnma cell", "refractive index": "a mean over directions, with 2.03 along a, 2.01 along b and 2.05 along c of the calculated Pnma cell"}, "vCPU_hours": 0.32, "longest_run": "Our DFT code, PBE+D3 DFPT Γ-point phonons, permittivity and Born charges with their ground state (20 atoms, 54 k-points, 96-point k-mesh for the field's response in a reduced basis): 72 s on 16 vCPUs (Intel Xeon)"}, {"method": "revPBE+D3", "program": "our DFT code", "structure_from": "revPBE+D3", "calculation": "the dielectric response", "qualified_as": {"refractive index": "of the electrons alone, at long wavelengths", "birefringence": "of the electrons alone, at long wavelengths; in size"}, "values": {"static permittivity": 17.1, "electronic permittivity": 4.1, "refractive index": 2.03, "birefringence": 0.0356}, "details": {"static permittivity": "a mean over directions, with 16.5 along a, 16.9 along b and 17.9 along c of the calculated Pnma cell", "electronic permittivity": "a mean over directions, with 4.1 along a, 4.03 along b and 4.17 along c of the calculated Pnma cell", "refractive index": "a mean over directions, with 2.03 along a, 2.01 along b and 2.04 along c of the calculated Pnma cell"}, "vCPU_hours": 0.11, "longest_run": "Our DFT code, revPBE+D3 DFPT Γ-point phonons, permittivity and Born charges with their ground state (20 atoms, 54 k-points, 54-point k-mesh for the density and further k-points of its own for the field's response): 24 s on 16 vCPUs (Intel Xeon)"}], "meta-GGAs": [{"method": "r²SCAN", "program": "our DFT code", "structure_from": "r²SCAN", "calculation": "the dielectric response", "qualified_as": {"refractive index": "of the electrons alone, at long wavelengths", "birefringence": "of the electrons alone, at long wavelengths; in size"}, "values": {"static permittivity": 16.8, "electronic permittivity": 3.84, "refractive index": 1.96, "birefringence": 0.0317}, "details": {"static permittivity": "a mean over directions, with 16.2 along a, 16.5 along b and 17.6 along c of the calculated Pnma cell", "electronic permittivity": "a mean over directions, with 3.85 along a, 3.78 along b and 3.9 along c of the calculated Pnma cell", "refractive index": "a mean over directions, with 1.96 along a, 1.94 along b and 1.98 along c of the calculated Pnma cell"}, "H100_GPU_hours": 0.0012, "longest_run": "Our DFT code, r²SCAN DFPT Γ-point phonons, permittivity and Born charges with their ground state (20 atoms, 54 k-points, 54-point k-mesh for the density and further k-points of its own for the field's response): 4 s on one H100 GPU"}, {"method": "r²SCAN", "program": "VASP 6.6.1", "structure_from": "r²SCAN", "calculation": "the dielectric response", "qualified_as": {"refractive index": "of the electrons alone, at long wavelengths", "birefringence": "of the electrons alone, at long wavelengths; in size"}, "notes": ["VASP calculated the response to a field from finite fields, and the vibrations at Γ from displacements in r²SCAN, for the crystal as our DFT code relaxed it."], "values": {"static permittivity": 16.5, "electronic permittivity": 3.83, "refractive index": 1.96, "birefringence": 0.0309}, "details": {"static permittivity": "a mean over directions, with 16 along a, 16.3 along b and 17.3 along c of the calculated Pnma cell", "electronic permittivity": "a mean over directions, with 3.84 along a, 3.77 along b and 3.89 along c of the calculated Pnma cell", "refractive index": "a mean over directions, with 1.96 along a, 1.94 along b and 1.97 along c of the calculated Pnma cell"}}, {"method": "r²SCAN", "program": "our DFT code", "structure_from": "r²SCAN+rVV10", "calculation": "the dielectric response", "qualified_as": {"refractive index": "of the electrons alone, at long wavelengths", "birefringence": "of the electrons alone, at long wavelengths; in size"}, "values": {"electronic permittivity": 3.85, "refractive index": 1.96, "birefringence": 0.0316}, "details": {"electronic permittivity": "a mean over directions, with 3.85 along a, 3.78 along b and 3.91 along c of the calculated Pnma cell", "refractive index": "a mean over directions, with 1.96 along a, 1.94 along b and 1.98 along c of the calculated Pnma cell"}, "vCPU_hours": 0.19, "longest_run": "Our DFT code, r²SCAN+rVV10 finite-difference Γ-point phonons with their ground state (20 atoms, 54 k-points): 37 s on 16 vCPUs (AMD EPYC)", "time_is_shared_with": ["r²SCAN+rVV10"]}, {"method": "r²SCAN", "program": "our DFT code", "structure_from": "r²SCAN+D4", "calculation": "the dielectric response", "qualified_as": {"refractive index": "of the electrons alone, at long wavelengths", "birefringence": "of the electrons alone, at long wavelengths; in size"}, "values": {"electronic permittivity": 3.84, "refractive index": 1.96, "birefringence": 0.0319}, "details": {"electronic permittivity": "a mean over directions, with 3.85 along a, 3.78 along b and 3.9 along c of the calculated Pnma cell", "refractive index": "a mean over directions, with 1.96 along a, 1.94 along b and 1.98 along c of the calculated Pnma cell"}, "vCPU_hours": 0.31, "longest_run": "Our DFT code, r²SCAN+D4 finite-difference Γ-point phonons with their ground state (20 atoms, 54 k-points): 51 s on 16 vCPUs (Intel Xeon)", "time_is_shared_with": ["r²SCAN+D4"]}, {"method": "r²SCAN+D3", "program": "our DFT code", "structure_from": "r²SCAN+D3", "calculation": "the dielectric response", "qualified_as": {"refractive index": "of the electrons alone, at long wavelengths", "birefringence": "of the electrons alone, at long wavelengths; in size"}, "values": {"static permittivity": 16.4, "electronic permittivity": 3.85, "refractive index": 1.96, "birefringence": 0.0317}, "details": {"static permittivity": "a mean over directions, with 15.9 along a, 16.1 along b and 17.1 along c of the calculated Pnma cell", "electronic permittivity": "a mean over directions, with 3.85 along a, 3.78 along b and 3.91 along c of the calculated Pnma cell", "refractive index": "a mean over directions, with 1.96 along a, 1.94 along b and 1.98 along c of the calculated Pnma cell"}, "vCPU_hours": 0.15, "longest_run": "Our DFT code, r²SCAN+D3 DFPT Γ-point phonons, permittivity and Born charges with their ground state (20 atoms, 54 k-points, 54-point k-mesh for the density and further k-points of its own for the field's response): 34 s on 16 vCPUs (Intel Xeon)"}, {"method": "r²SCAN+D4", "program": "our DFT code", "structure_from": "r²SCAN+D4", "calculation": "the dielectric response", "values": {"static permittivity": 16.5}, "details": {"static permittivity": "a mean over directions, with 16 along a, 16.2 along b and 17.2 along c of the calculated Pnma cell"}, "vCPU_hours": 0.31, "longest_run": "Our DFT code, r²SCAN+D4 finite-difference Γ-point phonons with their ground state (20 atoms, 54 k-points): 51 s on 16 vCPUs (Intel Xeon)", "time_is_shared_with": ["r²SCAN"]}, {"method": "r²SCAN+rVV10", "program": "our DFT code", "structure_from": "r²SCAN+rVV10", "calculation": "the dielectric response", "values": {"static permittivity": 16.4}, "details": {"static permittivity": "a mean over directions, with 15.9 along a, 16.1 along b and 17.1 along c of the calculated Pnma cell"}, "vCPU_hours": 0.19, "longest_run": "Our DFT code, r²SCAN+rVV10 finite-difference Γ-point phonons with their ground state (20 atoms, 54 k-points): 37 s on 16 vCPUs (AMD EPYC)", "time_is_shared_with": ["r²SCAN"]}], "hybrid functionals": [{"method": "B3LYP", "program": "our DFT code", "structure_from": "B3LYP", "calculation": "the dielectric response", "qualified_as": {"refractive index": "of the electrons alone, at long wavelengths", "birefringence": "of the electrons alone, at long wavelengths; in size"}, "values": {"static permittivity": 17.6, "electronic permittivity": 3.67, "refractive index": 1.92, "birefringence": 0.0265}, "details": {"static permittivity": "a mean over directions, with 16.7 along a, 17.7 along b and 18.4 along c of the calculated Pnma cell", "electronic permittivity": "a mean over directions, with 3.68 along a, 3.62 along b and 3.72 along c of the calculated Pnma cell", "refractive index": "a mean over directions, with 1.92 along a, 1.9 along b and 1.93 along c of the calculated Pnma cell"}, "vCPU_hours": 3.4, "longest_run": "Our DFT code, B3LYP DFPT Γ-point phonons with their ground state (20 atoms, 24 k-points): 9.3 min on 16 vCPUs (AMD EPYC)"}, {"method": "HSE06", "program": "our DFT code", "structure_from": "HSE06", "calculation": "the dielectric response", "qualified_as": {"refractive index": "of the electrons alone, at long wavelengths", "birefringence": "of the electrons alone, at long wavelengths; in size"}, "values": {"static permittivity": 16.6, "electronic permittivity": 3.7, "refractive index": 1.92, "birefringence": 0.0257}, "details": {"static permittivity": "a mean over directions, with 15.8 along a, 16.6 along b and 17.4 along c of the calculated Pnma cell", "electronic permittivity": "a mean over directions, with 3.71 along a, 3.65 along b and 3.75 along c of the calculated Pnma cell", "refractive index": "a mean over directions, with 1.93 along a, 1.91 along b and 1.94 along c of the calculated Pnma cell"}, "vCPU_hours": 1.8, "longest_run": "Our DFT code, HSE06 DFPT Γ-point phonons with their ground state (20 atoms, 24 k-points): 3.2 min on 16 vCPUs (AMD EPYC)"}, {"method": "HSE06+D3", "program": "our DFT code", "structure_from": "HSE06+D3", "calculation": "the dielectric response", "qualified_as": {"refractive index": "of the electrons alone, at long wavelengths", "birefringence": "of the electrons alone, at long wavelengths; in size"}, "values": {"static permittivity": 15.5, "electronic permittivity": 3.71, "refractive index": 1.93, "birefringence": 0.0257}, "details": {"static permittivity": "a mean over directions, with 15 along a, 15.4 along b and 16.1 along c of the calculated Pnma cell", "electronic permittivity": "a mean over directions, with 3.72 along a, 3.66 along b and 3.76 along c of the calculated Pnma cell", "refractive index": "a mean over directions, with 1.93 along a, 1.91 along b and 1.94 along c of the calculated Pnma cell"}, "vCPU_hours": 1.8, "longest_run": "Our DFT code, HSE06 DFPT permittivity and Born charges with their ground state (20 atoms, 18 k-points): 3.6 min on 16 vCPUs (Intel Xeon)"}, {"method": "HSEsol", "program": "our DFT code", "structure_from": "HSEsol", "calculation": "the dielectric response", "qualified_as": {"refractive index": "of the electrons alone, at long wavelengths", "birefringence": "of the electrons alone, at long wavelengths; in size"}, "values": {"static permittivity": 15.8, "electronic permittivity": 3.73, "refractive index": 1.93, "birefringence": 0.0264}, "details": {"static permittivity": "a mean over directions, with 15.1 along a, 15.7 along b and 16.5 along c of the calculated Pnma cell", "electronic permittivity": "a mean over directions, with 3.74 along a, 3.67 along b and 3.77 along c of the calculated Pnma cell", "refractive index": "a mean over directions, with 1.93 along a, 1.92 along b and 1.94 along c of the calculated Pnma cell"}, "vCPU_hours": 3.4, "longest_run": "Our DFT code, HSEsol DFPT Γ-point phonons with their ground state (20 atoms, 24 k-points): 9.2 min on 16 vCPUs (AMD EPYC)"}, {"method": "PBE0", "program": "our DFT code", "structure_from": "PBE0", "calculation": "the dielectric response", "qualified_as": {"refractive index": "of the electrons alone, at long wavelengths", "birefringence": "of the electrons alone, at long wavelengths; in size"}, "values": {"static permittivity": 16.6, "electronic permittivity": 3.69, "refractive index": 1.92, "birefringence": 0.0255}, "details": {"static permittivity": "a mean over directions, with 15.8 along a, 16.6 along b and 17.3 along c of the calculated Pnma cell", "electronic permittivity": "a mean over directions, with 3.7 along a, 3.64 along b and 3.74 along c of the calculated Pnma cell", "refractive index": "a mean over directions, with 1.92 along a, 1.91 along b and 1.93 along c of the calculated Pnma cell"}, "vCPU_hours": 2.9, "longest_run": "Our DFT code, PBE0 DFPT Γ-point phonons with their ground state (20 atoms, 24 k-points): 8.2 min on 16 vCPUs (AMD EPYC)"}, {"method": "r²SCAN0", "program": "our DFT code", "structure_from": "r²SCAN0", "calculation": "the dielectric response", "qualified_as": {"refractive index": "of the electrons alone, at long wavelengths", "birefringence": "of the electrons alone, at long wavelengths; in size"}, "values": {"static permittivity": 15.8, "electronic permittivity": 3.56, "refractive index": 1.89, "birefringence": 0.0236}, "details": {"static permittivity": "a mean over directions, with 15.3 along a, 15.7 along b and 16.5 along c of the calculated Pnma cell", "electronic permittivity": "a mean over directions, with 3.56 along a, 3.51 along b and 3.6 along c of the calculated Pnma cell", "refractive index": "a mean over directions, with 1.89 along a, 1.87 along b and 1.9 along c of the calculated Pnma cell"}, "vCPU_hours": 4.2, "longest_run": "Our DFT code, r²SCAN0 DFPT Γ-point phonons with their ground state (20 atoms, 24 k-points): 12 min on 16 vCPUs (Intel Xeon)"}, {"method": "r²SCANh", "program": "our DFT code", "structure_from": "r²SCANh", "calculation": "the dielectric response", "qualified_as": {"refractive index": "of the electrons alone, at long wavelengths", "birefringence": "of the electrons alone, at long wavelengths; in size"}, "values": {"static permittivity": 16.3, "electronic permittivity": 3.71, "refractive index": 1.93, "birefringence": 0.0277}, "details": {"static permittivity": "a mean over directions, with 15.8 along a, 16.1 along b and 17.1 along c of the calculated Pnma cell", "electronic permittivity": "a mean over directions, with 3.72 along a, 3.66 along b and 3.76 along c of the calculated Pnma cell", "refractive index": "a mean over directions, with 1.93 along a, 1.91 along b and 1.94 along c of the calculated Pnma cell"}, "vCPU_hours": 5.0, "longest_run": "Our DFT code, r²SCANh DFPT Γ-point phonons with their ground state (20 atoms, 24 k-points): 16 min on 16 vCPUs (Intel Xeon)"}]}}